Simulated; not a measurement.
{"formula": "NaCu2F6", "space_group": "C2/m", "property": "band gap", "method": {"name": "HSE06, without phonons or spin–orbit coupling", "program": "dft", "known_error": "In our tests on 44 magnetic insulators of 3d metals, HSE06 missed the measured gap, mostly an edge of absorption, by 0.7 eV on average, and was usually too wide."}, "notes": ["The least direct gap is taken within one spin.", "HSE06 can hold up moments and open a false gap in a compound of more than divalent copper that is really a metal.", "Coordinates of k are in the reciprocal axes of the conventional cell.", "The remaining notes are on the crystal's structure and ground state.", "r²SCAN can choose the wrong magnetic order, or give one to a crystal that really has none."], "caution": "The crystal's structure or ground state is in some doubt; see the notes after the results.", "values": {"band_gap_eV": 0.9, "gap_type": "indirect", "valence_top_at": "zone-boundary point k = (0, 0, 0.5)", "conduction_bottom_at": "zone-boundary point k = (0, 1, 0.5)", "least_direct_gap_eV": 1.01, "least_direct_gap_at": "zone-boundary point k = (0.5, 0.5, −0.5)"}, "structure": {"cell": {"a": 5.039, "b": 9.109, "c": 4.82, "beta": 90.7}, "sites": [["Na", "2a", 0, 0, 0], ["Cu", "4h", 0, 0.3324, 0.5], ["F", "4i", 0.3591, 0, 0.7092], ["F", "8j", 0.188, 0.1804, 0.2806]], "relaxed_in": "r²SCAN", "starting_structure": "a calculated one from the Alexandria database"}, "ground_state": {"method": "r²SCAN", "program": "dft", "energy_above_hull_meV_per_atom": 0, "band_gap_eV": 0.21, "magnetic_order": "ferromagnetic", "kind_of_order_is_decided_in_this_method": false}, "notes_on_the_results": {"notes": ["Both edges belong to the minority spin.", "The remaining notes are on the crystal's structure and ground state.", "The magnetic order is undecided, since the lowest states are too close to rank with confidence.", "The gap depends on the order: in r²SCAN and on the same k-points, another state, with opposed spins and no net moment, has a gap that is 0.08 eV wider."]}, "run_times": {"this_property": ["HSE06 single point with band energies, 2 runs (9 atoms, 64 k-points, bands at 2 k-points, spin-polarised): 36 to 53 s each on 16 vCPUs (Intel Xeon).", "PBEsol+U single point, 2 runs (9 atoms, 3×3×3 k-mesh, spin-polarised): 5 to 11 s each on 4 vCPUs (Intel Xeon).", "PBEsol+U search for the lowest filling of the orbitals (9 atoms, 3×3×3 k-mesh, spin-polarised, light settings): 54 s on 4 vCPUs (Intel Xeon).", "Together these used 28 vCPU-minutes."]}}